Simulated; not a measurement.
{"formula": "Rh3PtSi2", "space_group": "Pmc2_1", "property": "relaxed structure and formation energy", "method": {"name": "r²SCAN", "program": "our DFT code", "known_error": "On alloys and other crystals with few anions or none in our tests, it missed measured formation enthalpies by 0.05 eV per atom and volumes by 1.5% on average. Its competing phases and elements may have used any of our builds. Put on one zero, their energies agreed within 0.13 meV per atom in nine of ten, but about one magnetic run in fifty ended in another state."}, "notes": ["A learned potential took the relaxation's first steps, and DFT finished it. No distortion of lower symmetry was looked for, except any that an order of spins or orbitals brings, so the crystal may be unstable against one.", "The values with spin–orbit coupling rest on a further run, with no atom moved. All the others leave it out. In our tests on six compounds, our DFT code and VASP differed by 0.01 eV per atom on average in the coupling's effect on the formation energy.", "The hull is built from a list of measured and predicted phases of these elements, in the same method. Most of those were relaxed by a learned potential and then loosely by DFT, which in a few left the potential's cell as it was.", "In our tests the cohesive energies of 22 transition metals missed by 0.4 eV per atom on average, and a compound carries its elements' errors in proportion.", "The states at the Fermi level are averaged over about 0.1 eV.", "A label such as Rh1 counts that element's sites, in the structure's order.", "The formation energy is relative to fcc Rh, fcc Pt and diamond Si.", "Our list of phases has no other structure of this formula, so none was compared."], "structure": {"cell": {"a": 3.919, "b": 7.289, "c": 5.673}, "sites": [["Rh", "2a", 0, 0.0618, 0], ["Rh", "2a", 0, 0.3231, 0.3774], ["Rh", "2b", 0.5, 0.1818, 0.6817], ["Pt", "2b", 0.5, 0.4295, 0.0589], ["Si", "2a", 0, 0.3549, 0.7951], ["Si", "2b", 0.5, 0.1322, 0.2711]], "relaxed_in": "r²SCAN", "before_relaxation": {"source": "a calculated one from the Alexandria database", "space_group": "Pmc2_1", "cell": {"a": 3.984, "b": 7.468, "c": 5.563}, "sites": [["Rh", "2a", 0, 0.056, 0], ["Rh", "2a", 0, 0.325, 0.3708], ["Rh", "2b", 0.5, 0.1788, 0.6812], ["Pt", "2b", 0.5, 0.4375, 0.0525], ["Si", "2a", 0, 0.3497, 0.8005], ["Si", "2b", 0.5, 0.137, 0.2567]]}}, "values": {"formation_energy_eV_per_atom": -0.731, "energy_above_hull_meV_per_atom": 76, "cohesive_energy_eV_per_atom": 5.95, "band_gap_eV": 0.0, "states_at_fermi_level_per_eV_per_atom": 0.59, "unenhanced_sommerfeld_coefficient_mJ_per_K2_per_mol_of_atoms": 1.4, "density_g_per_cm3": 11.48, "volume_Å3_per_atom": 13.5, "magnetic_order": "none", "formation_energy_with_spin_orbit_eV_per_atom": -0.719, "band_gap_with_spin_orbit_eV": 0.0, "states_at_fermi_level_with_spin_orbit_per_eV_per_atom": 0.58, "dimensions_of_bonding": 3, "is_polar": true, "nearest_neighbours_Å": {"Rh–Si": 2.34, "Pt–Si": 2.48}, "neighbours": {"Rh1": "5 Si (1 at 2.43, 2 at 2.54 and 2 at 2.74 Å) and 8 Rh at 2.80 to 2.98 Å", "Rh2": "4 Si (1 at 2.38, 1 at 2.39 and 2 at 2.48 Å), 4 Pt (2 at 2.78 and 2 at 2.86 Å) and 4 Rh (2 at 2.81, 1 at 2.87 and 1 at 2.89 Å)", "Rh3": "4 Si (1 at 2.34, 1 at 2.36 and 2 at 2.42 Å), 2 Pt at 2.80 and 2.92 Å and 6 Rh (2 at 2.80, 2 at 2.81 and 2 at 2.84 Å)", "Pt": "5 Si (1 at 2.48, 2 at 2.53 and 2 at 2.85 Å), 6 Rh at 2.78 to 2.92 Å and 2 Pt at 3.02 Å", "Si1": "5 Rh at 2.38 to 2.43 Å and 4 Pt (2 at 2.53 and 2 at 2.85 Å)", "Si2": "8 Rh at 2.34 to 2.74 Å and 1 Pt at 2.48 Å"}, "shortest_distances_of_other_pairs_Å": {"Si–Si": 3.43}, "lowest_mixture_of_other_formulas": [{"formula": "Rh2Si", "space_group": "Pnma", "share_of_atoms": 0.5, "formation_energy_eV_per_atom": -0.748, "structure_is_from": "the Materials Project"}, {"formula": "RhPtSi", "space_group": "F-43m", "share_of_atoms": 0.5, "formation_energy_eV_per_atom": -0.866, "structure_is_from": "OQMD"}], "energy_above_that_mixture_meV_per_atom": 76}, "notes_on_the_results": {"notes": ["No lower state came from starting with parallel or opposed spins."]}, "run_times": {"relaxation_and_ground_state": ["The learned potential PET-MAD, first guess at the structure, which DFT may not use (12 atoms): 11 s on 4 vCPUs (Intel Xeon).", "Our DFT code, r²SCAN single point, 9 runs (12 atoms): from 20 s (200 k-points, light settings) to 78 s (540 k-points) on 4 vCPUs (Intel Xeon), summing to 7.7 min.", "Our DFT code, r²SCAN single point, 3 runs (12 atoms, 200 k-points, spin-polarised, light settings): 11 to 18 s each on 16 vCPUs (Intel Xeon), summing to 45 s.", "Our DFT code, r²SCAN relaxation (12 atoms, 240 k-points, 6 steps): 23 s on 16 vCPUs (Intel Xeon).", "Our DFT code, r²SCAN single point with band energies (12 atoms, 280 k-points, bands at 250 k-points): 11 s on 16 vCPUs (AMD EPYC).", "Our DFT code, r²SCAN single point with density of states (12 atoms, 128 k-points, 1,024-point k-mesh for the density of states): 24 s on 16 vCPUs (Intel Xeon).", "Our DFT code, r²SCAN+SOC single point with density of states (12 atoms, 128 k-points, 1,024-point k-mesh for the density of states): 94 s on 16 vCPUs (Intel Xeon).", "Together these used 84 vCPU-minutes."]}}